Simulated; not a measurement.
{"formula": "Cs2GeCl6", "space_group": "Fm-3m", "property": "point defect", "of": {"defect": "interstitial H"}, "method": {"name": "HSE06 supercell at one k-point, with the atoms held where r²SCAN+rVV10 left them after a search in PBEsol, and corrected for its size", "program": "VASP 6.6.1, with our DFT code for the band gap and the permittivities, and pydefect 0.10.1 for the correction"}, "notes": ["Charges from +1 to −1 were calculated, in a supercell of 54 atoms whose images lie 12.4 Å apart. There, at one mean-value k-point, away from Γ, VASP relaxed ten defect structures with PBEsol, and then, with r²SCAN+rVV10, the best at each charge that the defect held. A relaxation stops, often at its first step in the second functional, once it is predicted to gain under 4 meV more in the first or 8 meV in the second, and that gain is counted. One that runs out of steps may have up to 50 meV left. The size correction (after Kumagai and Oba) uses a static permittivity of 5.0.", "Only its likeliest places were calculated, so a lower one may have been missed. Only the nearest neighbours are listed, so longer bonds may be left out.", "The remaining notes are on the crystal's structure and ground state.", "The gap of a halide in r²SCAN+rVV10 is typically 25 to 35% too narrow, by our tests."], "caution": "Some of these results are doubtful; see the notes after them.", "values": {"host_band_gap_eV": 3.46, "stable_charges": [1, 0, -1], "transition_levels": [{"charges": "+1/0", "above_valence_band_eV": 2.84, "below_conduction_band_eV": 0.62}, {"charges": "0/-1", "above_valence_band_eV": 3.18, "below_conduction_band_eV": 0.29}]}, "structure": {"cell": {"a": 10.147}, "sites": [["Cs", "8c", 0.25, 0.25, 0.25], ["Ge", "4a", 0, 0, 0], ["Cl", "24e", 0.2281, 0, 0]], "relaxed_in": "r²SCAN+rVV10", "starting_structure": "a measured one from the Crystallography Open Database"}, "ground_state": {"method": "r²SCAN+rVV10", "program": "our DFT code", "energy_above_hull_meV_per_atom": 0, "magnetic_order": "none"}, "notes_on_the_results": {"notes": ["VASP then ran HSE06 on three of the defect's structures and on the perfect cell, with the atoms held. Those are the states that were stable in r²SCAN or might become so, and the hybrid hasn't tested any other charge. The valence-band top is the perfect cell's highest level, moved by r²SCAN's step from its k-point to the true top, and the gap of 3.5 eV is HSE06's by our DFT code.", "As the Fermi level rises through the gap, the defect's charge goes from +1 to 0, then −1. (+1/0) lies 2.84 eV above the valence-band top and 0.62 eV below the conduction-band bottom. (0/−1) lies 3.18 eV above the valence-band top and 0.29 eV below the conduction-band bottom.", "Counting from the valence-band top, the study from r²SCAN+rVV10's energies, in the same gap, has (+1/0) at 2.65 eV; (0/−1) at 3.11 eV.", "At a charge of +1, it has 1 Cl at 1.32 Å. At a charge of 0, with one unpaired electron and 36% of the atoms' spin on one Ge, it has 1 Cl at 1.32 Å. At a charge of −1, it has 2 Cl at 1.55 to 1.60 Å.", "In the study in r²SCAN, the last electron at a charge of −1 is bound hardly more deeply, if at all, than one that traps itself in the perfect crystal, which gains 0.39 eV with its self-interaction avoided. So it may belong or pass to the host, and that charge may not be stable. HSE06 often makes so wide a gap too narrow, by a few tenths of an eV or, in the widest, by over 2 eV, so levels may lie further from one edge or both than is given, and one just inside the true gap may be missed."], "on_the_method": {"known_error": "This sort of defect wasn't checked systematically, but donors' levels deeper than 0.1 eV were 0.3 eV from measured ones on average, and anion vacancies' 0.5 eV."}}, "run_times": {"this_property": ["Our DFT code, r²SCAN single point, 2 runs (9 atoms): 6 s (4×4×4 k-mesh) and 7 s (6×6×6 k-mesh) on 4 vCPUs (AMD EPYC).", "Our DFT code, r²SCAN single point with band energies, 2 runs (9 atoms, 4×4×4 k-mesh): 6 s (bands at 20 k-points) and 6 s (bands at 2 k-points) on 4 vCPUs (AMD EPYC).", "Our DFT code, HSE06 single point (9 atoms, 4×4×4 k-mesh): 11 s on 16 vCPUs (AMD EPYC).", "Our DFT code, r²SCAN single point with band energies (9 atoms, 4×4×4 k-mesh, bands at 4 k-points): 7 s on 4 vCPUs (Intel Xeon).", "Our DFT code, r²SCAN DFPT Γ-point phonons, permittivity and Born charges with their ground state (9 atoms, 4×4×4 k-mesh, further k-points of its own for the field's response): 11 s on 16 vCPUs (AMD EPYC).", "pydefect, finite-size charge corrections, 12 runs: 1 to 3 s each on 4 vCPUs (AMD EPYC), summing to 25 s.", "Its runs, timed or not, include those on the perfect crystal, and the semilocal search for the defect's structures."]}}